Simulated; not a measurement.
{"formula": "Y4ZrCo5", "space_group": "P4/mmm", "property": "Bader charges", "method": {"name": "r²SCAN, with Bader's analysis of the density", "program": "our DFT code", "known_error": "In our tests on over 100 crystals, our DFT code's and VASP's mean charges of an element differed by 0.01 e in the median, and by about 0.3 e at most, in perchlorates, where our DFT code's match a calculation with all the electrons."}, "notes": ["Sites are numbered by element in the order of the structure's list, and are given only where an element's atoms differ by 0.05 e or more.", "A Bader charge is not an oxidation state: in a salt it's usually smaller, and in an alloy it also counts how the atoms share the space.", "Our own script averages the atoms' charges, and gives any maximum of the density on a bond between two like atoms of a non-metal or metalloid to those atoms.", "Electrons between the atoms, as in an electride, count as an atom's unless the density has a maximum there.", "The remaining notes are on the crystal's structure and ground state.", "r²SCAN puts the magnetic metals Cr, Fe and Co too low in energy beside many of their compounds, so one that has been made can seem unstable, most of all where that element is among its competing phases.", "r²SCAN can give a metal moments that are too large, or that the real one lacks, and can choose the wrong order."], "structure": {"cell": {"a": 3.338, "c": 16.842}, "sites": [["Y", "2g", 0, 0, 0.1974], ["Y", "2g", 0, 0, 0.399], ["Zr", "1a", 0, 0, 0], ["Co", "1d", 0.5, 0.5, 0.5], ["Co", "2h", 0.5, 0.5, 0.0846], ["Co", "2h", 0.5, 0.5, 0.2965]], "relaxed_in": "r²SCAN", "starting_structure": "a guess, made by putting other elements into a known structure and scaling its cell"}, "values": {"mean_charges_e": {"Y": 1.42, "Zr": 1.3, "Co": -1.4}, "charges_of_unlike_sites_e": {"Co1": -1.42, "Co2": -1.32, "Co3": -1.47}, "mean_basin_volumes_Å3": {"Y": 15.7, "Zr": 15.1, "Co": 22.0}}, "ground_state": {"method": "r²SCAN", "program": "our DFT code", "energy_above_hull_meV_per_atom": 17, "magnetic_order": "antiferromagnetic"}, "run_times": {"this_property": ["Our DFT code, r²SCAN single point with Bader charges (20 atoms, 242 k-points, spin-polarised): 62 s on 16 vCPUs (AMD EPYC)."]}}